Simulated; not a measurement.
{"formula": "NiRh4ZnIn2", "space_group": "P4/mmm", "property": "orbital make-up of the electronic states", "method": {"name": "r²SCAN, with Löwdin's projections of the states", "program": "our DFT code", "known_error": "In our tests on 61 crystals, our DFT code and VASP agreed within 0.05 eV on a centre and 1 point on a share nine times in ten, but another choice of orbitals often changes a share by 10 to 60% of itself, and typically moves a centre by 0.1 eV, or by 0.3 for an early metal's d and 0.7 for a metal's p."}, "notes": ["Our DFT code projects the states on free atoms' orbitals, made orthogonal by Löwdin's method, and our own script averages over energy, so counts and shares are approximate.", "A shell's centre is the mean energy of the middle 80% of its filled states, over all its element's atoms, and its marks are the means around their 10% and 90% points. Its count includes its share of the bonds, so a formally empty shell has one too.", "In our tests against measurement (in arXiv:1505.05245 and arXiv:2007.11150), r²SCAN put the d states of Zn and Cd 1.6 to 3.2 eV too high.", "Energies are from the Fermi level, and states are counted down to −12 eV, or −17 for Zn 3d, In 5s and In 5p. A shell may have gaps between its marks, so its centre is a mean and needn't be a level. Weight in a distant band can pull a mark far out, and the centre too.", "Densities of states are of both spins, and are converged to about 5%, except beside narrow peaks and in dips. Those at the Fermi level are averaged over about 0.1 eV, so beside a steep edge they take in its tail.", "The rest of the states lies in shells that aren't named, such as most elements' outer s, or in no orbital, as between the atoms. Most metals' empty p shells aren't projected on, so their neighbours' counts and shares take in part of that weight.", "These states are calculated without spin–orbit coupling, which would split In 5p.", "The remaining notes are on the crystal's structure and ground state.", "r²SCAN can give a metal moments that are too large, or that the real one lacks, and can choose the wrong order."], "structure": {"cell": {"a": 4.368, "c": 6.172}, "sites": [["Ni", "1a", 0, 0, 0], ["Rh", "4i", 0, 0.5, 0.247], ["Zn", "1d", 0.5, 0.5, 0.5], ["In", "1b", 0, 0, 0.5], ["In", "1c", 0.5, 0.5, 0]], "relaxed_in": "r²SCAN", "starting_structure": "a calculated one from the Open Quantum Materials Database"}, "values": {"filled_shells": {"Ni 3d": {"electrons_per_atom": 8.6, "centre_eV": -2.37, "lower_mark_eV": -4.0, "upper_mark_eV": -0.9}, "Rh 4d": {"electrons_per_atom": 8.5, "centre_eV": -2.34, "lower_mark_eV": -4.4, "upper_mark_eV": -0.9}, "Zn 3d": {"electrons_per_atom": 10.0, "centre_eV": -7.1, "lower_mark_eV": -7.4, "upper_mark_eV": -6.4}, "In 5s": {"electrons_per_atom": 1.1, "centre_eV": -6.57, "lower_mark_eV": -8.4, "upper_mark_eV": -2.4}, "In 5p": {"electrons_per_atom": 2.2, "centre_eV": -3.75, "lower_mark_eV": -6.5, "upper_mark_eV": -1.2}}, "states_at_the_fermi_level_per_eV_per_atom": 0.4, "mean_states_per_eV_per_atom_in_ranges_from_the_fermi_level": {"−1.5 to 0 eV": 1.13, "−0.3 to 0 eV": 0.28, "0 to 0.3 eV": 0.83, "0 to 1.5 eV": 0.46}, "shares_at_the_fermi_level_percent": {"Rh 4d": 51, "Ni 3d": 37, "In 5p": 6, "In 5s": 1, "the rest": 5}, "states_at_the_fermi_level_per_eV_per_atom_of_its_element": {"Ni 3d": 1.19, "Rh 4d": 0.41, "Zn 3d": 0.007, "In 5s": 0.023, "In 5p": 0.1}}, "ground_state": {"method": "r²SCAN", "program": "our DFT code", "energy_above_hull_meV_per_atom": 40, "magnetic_order": "ferromagnetic"}, "notes_on_the_results": {"notes": ["Within 1.5 eV of the Fermi level the density of states, per eV and atom and averaged over about 0.1 eV, is highest (2.11) at −1.05 eV. Within 1.5 eV of the Fermi level it is lowest (0.21) at +0.55 eV."]}, "run_times": {"this_property": ["Our DFT code, r²SCAN single point with density of states (8 atoms, 384 k-points, 2,475-point k-mesh for the density of states, spin-polarised): 33 s on 16 vCPUs (AMD EPYC)."]}}